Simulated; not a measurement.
{"material": "amorphous HfTiO₄ on InAs", "family": "amorphous insulators on silicon, germanium and other cubic channels", "design": {"channel": "InAs", "host": "Ti", "guest": "Hf", "share": 0.5, "nitrogen": 0}, "what": "one periodic stack of amorphous HfTiO₄ and InAs(001), with two interfaces", "formula": "Hf25In48Ti25As40O112", "method": "A stack is periodic, with two abrupt interfaces on InAs(001), and has no native oxide, interlayer, hydrogen or fixed charge. Both of the channel's faces end in In. The insulator has just enough extra anions to take the electrons of the faces' cut bonds. The insulator was melted and quenched between the faces by the learned potential PET-MAD, with every mass set to 25 u, under restraints that keep the channel whole, its back bonds free of anions, the anions apart and the film unpolarised. Then r²SCAN relaxed it for up to about eight steps at one k-point, with the channel's inner planes held, and lined up the two sides by the potentials at their atoms. The insulator's edges are medians over 6 cells of the glass alone, which PET-MAD quenched and r²SCAN relaxed. They are from PBE0 with 1/ε∞ of exact exchange, in one snapshot of PET-MAD's zero-point and 300 K vibrations. The channel's edges are HSE06's at r²SCAN's lattice, with the valence edge raised as spin–orbit coupling raises r²SCAN's. The code is our DFT code, but for the channel's lattice and spin–orbit shift and the glass's ε∞, which are VASP's.", "check_against_measurements": {"summary": "This method failed its check, against internal photoemission from one group on 12 channels and photoemission from seven groups on silicon. Between channels, a change in the insulator's conduction edge over the channel's valence edge was 0.68 eV off (root mean square), where 0.5 was allowed and predicting no change gives 0.70. A change of insulator was 0.69 eV off for electrons, against 0.64, and 0.87 for holes, against 0.92. Without silica, both were about twice as far off as predicting no change. Against internal photoemission, the conduction edges of insulators other than silica lay 0.5 eV too low on silicon, on average, and 0.5 eV too high on germanium. Barriers for holes were 0.7 eV too high on average, and Al₂O₃'s and HfO₂'s on silicon 0.9 to 2.3 eV too high. Nine of the alloy channels weren't compared, SiGe among them. The channel's gap, which the barrier for electrons subtracts, is unchecked, as are the density, the permittivity and the bonds.", "properties": {}}, "caveats": ["The potential feels no long-range field, and it sets where the ions near the interface end up, and so the interface's dipole. Melting eight pairs again in r²SCAN moved their mean barriers by up to 0.7 eV, and the standard errors leave that out.", "A stack has a gap if r²SCAN gives it over 0.3 eV at its one k-point. The others are averaged in, and the mean is unsound if they are the majority.", "By our own rule, a cell is partly crystallised if its cations' strongest Bragg peak is over half a perfect crystal's. Glassy ones have 0.15 to 0.4 of it, and some lie between.", "The hybrid's gaps of these glasses can miss those of real films by about 2 eV either way. Silica's is 9.9 eV against a measured 8.9 (Afanas'ev and Stesmans, 2000)."], "this_stack": {"electron_barrier_ev": 2.152, "hole_barrier_ev": 2.739, "r2scan_gap_at_one_k_point_ev": 1.185}, "mean_of_all_stacks": {"electron_barrier_ev": 2.378, "hole_barrier_ev": 2.516, "percent_with_a_gap": 100.0}, "partly_crystallised": false, "strongest_bragg_peak_of_the_cations": 0.298, "mean_atom_of_the_channel_faces": {"bonds_to_insulator_anions": 2.5, "bonds_to_insulator_cations": 0.438, "bonds_along_the_face": 0.0, "share_with_under_four_bonds": 0.0}, "largest_force_left_ev_angstrom": 0.099, "quench_ps": 13.8, "structure_from_learned_potential": {"lattice_angstrom": [[12.219, 0.0, 0.0], [0.0, 12.219, 0.0], [0.0, 0.0, 31.378]], "sites_fractional": [["In", 0.9655, 0.9768, 0.4958], ["In", 0.276, 0.2547, 0.4888], ["In", 0.9971, 0.4983, 0.4748], ["In", 0.2225, 0.7489, 0.486], ["In", 0.4973, 0.9656, 0.4895], ["In", 0.79, 0.2926, 0.4851], ["In", 0.5215, 0.5124, 0.4866], ["In", 0.714, 0.772, 0.4968], ["As", 0.142, 0.3726, 0.4377], ["As", 0.3887, 0.1186, 0.4417], ["As", 0.1063, 0.8821, 0.4396], ["As", 0.3727, 0.6279, 0.4432], ["As", 0.6328, 0.378, 0.437], ["As", 0.8736, 0.1232, 0.4438], ["As", 0.6251, 0.8744, 0.433], ["As", 0.8635, 0.6377, 0.4389], ["In", 0.0059, 0.2495, 0.3919], ["In", 0.2501, 0.0033, 0.3925], ["In", 0.9958, 0.7461, 0.3894], ["In", 0.2557, 0.5033, 0.3897], ["In", 0.5022, 0.2485, 0.3904], ["In", 0.7533, 0.0055, 0.3892], ["In", 0.4946, 0.7457, 0.3892], ["In", 0.7556, 0.5072, 0.3884], ["As", 0.125, 0.125, 0.3407], ["As", 0.375, 0.375, 0.3407], ["As", 0.125, 0.625, 0.3407], ["As", 0.375, 0.875, 0.3407], ["As", 0.625, 0.125, 0.3407], ["As", 0.875, 0.375, 0.3407], ["As", 0.625, 0.625, 0.3407], ["As", 0.875, 0.875, 0.3407], ["In", 0.0, 0.0, 0.2921], ["In", 0.25, 0.25, 0.2921], ["In", 0.0, 0.5, 0.2921], ["In", 0.25, 0.75, 0.2921], ["In", 0.5, 0.0, 0.2921], ["In", 0.75, 0.25, 0.2921], ["In", 0.5, 0.5, 0.2921], ["In", 0.75, 0.75, 0.2921], ["As", 0.125, 0.375, 0.2434], ["As", 0.375, 0.125, 0.2434], ["As", 0.125, 0.875, 0.2434], ["As", 0.375, 0.625, 0.2434], ["As", 0.625, 0.375, 0.2434], ["As", 0.875, 0.125, 0.2434], ["As", 0.625, 0.875, 0.2434], ["As", 0.875, 0.625, 0.2434], ["In", 0.0, 0.25, 0.1947], ["In", 0.25, 0.0, 0.1947], ["In", 0.0, 0.75, 0.1947], ["In", 0.25, 0.5, 0.1947], ["In", 0.5, 0.25, 0.1947], ["In", 0.75, 0.0, 0.1947], ["In", 0.5, 0.75, 0.1947], ["In", 0.75, 0.5, 0.1947], ["As", 0.125, 0.125, 0.146], ["As", 0.375, 0.375, 0.146], ["As", 0.125, 0.625, 0.146], ["As", 0.375, 0.875, 0.146], ["As", 0.625, 0.125, 0.146], ["As", 0.875, 0.375, 0.146], ["As", 0.625, 0.625, 0.146], ["As", 0.875, 0.875, 0.146], ["In", 0.9949, 0.0069, 0.0964], ["In", 0.2476, 0.2456, 0.0946], ["In", 0.0029, 0.4965, 0.0959], ["In", 0.2443, 0.7545, 0.1001], ["In", 0.4909, 0.0089, 0.0943], ["In", 0.7524, 0.2462, 0.0986], ["In", 0.4911, 0.5091, 0.1011], ["In", 0.749, 0.755, 0.0971], ["As", 0.1266, 0.3723, 0.0441], ["As", 0.3537, 0.1197, 0.0372], ["As", 0.1176, 0.8711, 0.0492], ["As", 0.3755, 0.641, 0.0543], ["As", 0.6134, 0.3726, 0.0591], ["As", 0.8845, 0.1449, 0.0454], ["As", 0.6367, 0.897, 0.0492], ["As", 0.875, 0.6256, 0.0501], ["In", 0.9799, 0.29, 0.988], ["In", 0.1918, 0.998, 0.9888], ["In", 0.9934, 0.7516, 0.9991], ["In", 0.2675, 0.5035, 0.0051], ["In", 0.487, 0.2724, 0.0045], ["In", 0.7841, 0.9998, 0.9987], ["In", 0.5147, 0.7651, 0.0061], ["In", 0.7261, 0.5051, 0.0128], ["O", 0.801, 0.3844, 0.695], ["O", 0.1046, 0.541, 0.5881], ["O", 0.4882, 0.2503, 0.5859], ["O", 0.2198, 0.8785, 0.9365], ["O", 0.7504, 0.9679, 0.7942], ["O", 0.3296, 0.4216, 0.6017], ["O", 0.3234, 0.907, 0.7638], ["Ti", 0.5782, 0.6725, 0.7571], ["O", 0.3811, 0.1271, 0.7233], ["O", 0.8837, 0.631, 0.8255], ["O", 0.4232, 0.8264, 0.8837], ["Hf", 0.4853, 0.3871, 0.7672], ["O", 0.4821, 0.7815, 0.7662], ["O", 0.7195, 0.1048, 0.7345], ["O", 0.9876, 0.5035, 0.6896], ["O", 0.2039, 0.4943, 0.8635], ["O", 0.0352, 0.0093, 0.555], ["O", 0.6451, 0.6609, 0.7048], ["Hf", 0.2428, 0.0814, 0.8507], ["O", 0.2377, 0.0084, 0.5839], ["O", 0.6008, 0.6221, 0.9925], ["Ti", 0.4394, 0.9976, 0.7325], ["O", 0.1975, 0.8383, 0.6435], ["O", 0.082, 0.702, 0.8553], ["O", 0.9017, 0.5558, 0.54], ["O", 0.5101, 0.0158, 0.787], ["O", 0.6193, 0.4212, 0.8002], ["Hf", 0.4149, 0.8815, 0.8217], ["O", 0.4562, 0.5545, 0.8889], ["O", 0.1646, 0.7618, 0.765], ["Ti", 0.8756, 0.4007, 0.7512], ["O", 0.6491, 0.8124, 0.6275], ["O", 0.5878, 0.0549, 0.8931], ["O", 0.2607, 0.6775, 0.898], ["O", 0.2894, 0.2014, 0.5567], ["O", 0.1308, 0.1536, 0.5056], ["O", 0.1743, 0.3364, 0.6747], ["O", 0.9696, 0.4702, 0.894], ["O", 0.3567, 0.8672, 0.5028], ["Hf", 0.5712, 0.9331, 0.5959], ["Hf", 0.9699, 0.0811, 0.9135], ["Ti", 0.3234, 0.9003, 0.5581], ["Ti", 0.3414, 0.5787, 0.8562], ["O", 0.5005, 0.0563, 0.6277], ["O", 0.8727, 0.1915, 0.5792], ["O", 0.7844, 0.3101, 0.8917], ["O", 0.4653, 0.8826, 0.9561], ["Ti", 0.5547, 0.9082, 0.9078], ["O", 0.8239, 0.6448, 0.6672], ["Hf", 0.5105, 0.5344, 0.9492], ["Ti", 0.9573, 0.9748, 0.6823], ["Ti", 0.149, 0.9158, 0.7798], ["O", 0.3638, 0.7096, 0.6924], ["O", 0.7229, 0.5059, 0.6207], ["Hf", 0.7338, 0.5245, 0.5563], ["Hf", 0.8139, 0.1223, 0.7942], ["O", 0.936, 0.8893, 0.6333], ["O", 0.7367, 0.9928, 0.6002], ["O", 0.8644, 0.8573, 0.9793], ["O", 0.3727, 0.4546, 0.8148], ["O", 0.4638, 0.2391, 0.8008], ["O", 0.5872, 0.3065, 0.7254], ["O", 0.896, 0.1019, 0.6659], ["O", 0.0984, 0.6304, 0.5048], ["O", 0.0746, 0.2922, 0.824], ["O", 0.932, 0.7381, 0.7444], ["O", 0.9934, 0.2506, 0.9212], ["Hf", 0.946, 0.3162, 0.8637], ["O", 0.2401, 0.9015, 0.8392], ["O", 0.6552, 0.6594, 0.8081], ["O", 0.6786, 0.8526, 0.9273], ["O", 0.8571, 0.406, 0.8139], ["O", 0.9247, 0.414, 0.6128], ["Ti", 0.2906, 0.2515, 0.6967], ["Hf", 0.3799, 0.5348, 0.6839], ["O", 0.7045, 0.2064, 0.6508], ["Ti", 0.338, 0.8138, 0.6522], ["O", 0.8084, 0.0853, 0.938], ["O", 0.8014, 0.808, 0.8562], ["O", 0.1739, 0.0765, 0.7939], ["O", 0.8394, 0.8706, 0.5271], ["O", 0.4833, 0.5542, 0.7433], ["O", 0.7098, 0.7945, 0.7549], ["O", 0.954, 0.1089, 0.7621], ["O", 0.8035, 0.5492, 0.7527], ["O", 0.4029, 0.0395, 0.852], ["O", 0.1706, 0.1554, 0.7138], ["O", 0.3546, 0.6967, 0.819], ["Ti", 0.1467, 0.1437, 0.5598], ["O", 0.4079, 0.6731, 0.9607], ["Ti", 0.8642, 0.4851, 0.6579], ["Hf", 0.8186, 0.8339, 0.5897], ["Hf", 0.1321, 0.4669, 0.7218], ["O", 0.05, 0.0734, 0.9686], ["O", 0.5584, 0.474, 0.5539], ["Hf", 0.0979, 0.5852, 0.9052], ["O", 0.6046, 0.8789, 0.5365], ["O", 0.9535, 0.3448, 0.5073], ["O", 0.6563, 0.4578, 0.9488], ["O", 0.7516, 0.6871, 0.5804], ["O", 0.3867, 0.3736, 0.7062], ["O", 0.4423, 0.0183, 0.5534], ["Hf", 0.6765, 0.1787, 0.917], ["Ti", 0.7054, 0.8256, 0.8171], ["O", 0.3906, 0.3786, 0.5113], ["O", 0.0879, 0.2843, 0.5816], ["O", 0.7151, 0.4949, 0.8668], ["O", 0.4156, 0.4236, 0.9783], ["Ti", 0.4027, 0.1334, 0.5969], ["O", 0.1978, 0.8116, 0.5537], ["Ti", 0.9308, 0.3231, 0.5661], ["O", 0.2692, 0.5605, 0.7403], ["O", 0.9835, 0.7648, 0.5773], ["Hf", 0.0821, 0.2026, 0.7654], ["O", 0.2163, 0.3323, 0.7602], ["O", 0.7728, 0.3669, 0.5451], ["Ti", 0.809, 0.6857, 0.7237], ["O", 0.8608, 0.4121, 0.9773], ["O", 0.0413, 0.8778, 0.8138], ["Ti", 0.7986, 0.1228, 0.6227], ["O", 0.0086, 0.3408, 0.7408], ["O", 0.9557, 0.914, 0.8999], ["Ti", 0.7096, 0.2495, 0.7086], ["Hf", 0.2089, 0.0256, 0.6782], ["Hf", 0.8369, 0.7966, 0.9194], ["O", 0.0957, 0.9523, 0.7202], ["O", 0.5697, 0.2902, 0.8828], ["Ti", 0.4422, 0.3819, 0.5654], ["Hf", 0.8086, 0.4814, 0.9219], ["Hf", 0.1744, 0.4159, 0.6169], ["O", 0.8203, 0.6392, 0.9318], ["O", 0.0287, 0.7307, 0.9326], ["O", 0.6754, 0.1866, 0.8268], ["O", 0.118, 0.0372, 0.8858], ["O", 0.6088, 0.1963, 0.9704], ["O", 0.8277, 0.9185, 0.7032], ["Ti", 0.7049, 0.9526, 0.7331], ["O", 0.8016, 0.2722, 0.7596], ["O", 0.3012, 0.1633, 0.6474], ["Hf", 0.0874, 0.8948, 0.596], ["O", 0.2753, 0.2386, 0.8577], ["O", 0.0837, 0.0254, 0.6407], ["O", 0.9026, 0.1527, 0.8508], ["Hf", 0.3163, 0.7091, 0.7565], ["O", 0.5709, 0.953, 0.7081], ["Hf", 0.6504, 0.6475, 0.6413], ["Ti", 0.5243, 0.1295, 0.8276], ["Hf", 0.023, 0.6874, 0.7945], ["O", 0.1562, 0.5409, 0.9592], ["Ti", 0.024, 0.6296, 0.5554], ["Ti", 0.3407, 0.7817, 0.9284], ["Ti", 0.7716, 0.5499, 0.8156], ["Hf", 0.2336, 0.3646, 0.8244], ["O", 0.3559, 0.9382, 0.6817], ["O", 0.0666, 0.5429, 0.7734], ["O", 0.6644, 0.6095, 0.5059], ["O", 0.2215, 0.5282, 0.6644], ["O", 0.4994, 0.5824, 0.6444], ["O", 0.4157, 0.836, 0.6011], ["Hf", 0.1039, 0.854, 0.8826], ["O", 0.5809, 0.8684, 0.8443], ["Ti", 0.6677, 0.3468, 0.8485]]}, "structure_after_r2scan": {"lattice_angstrom": [[12.219, 0.0, 0.0], [0.0, 12.219, 0.0], [0.0, 0.0, 31.378]], "sites_fractional": [["In", 0.9645, 0.9726, 0.495], ["In", 0.276, 0.251, 0.4878], ["In", 0.9962, 0.4952, 0.4741], ["In", 0.2222, 0.7464, 0.4861], ["In", 0.4972, 0.9609, 0.4882], ["In", 0.7883, 0.2878, 0.4841], ["In", 0.5219, 0.5088, 0.4851], ["In", 0.7127, 0.7678, 0.4969], ["As", 0.1426, 0.3707, 0.4378], ["As", 0.389, 0.115, 0.4412], ["As", 0.1065, 0.8794, 0.4395], ["As", 0.3724, 0.6261, 0.4435], ["As", 0.6335, 0.3751, 0.4361], ["As", 0.8734, 0.1198, 0.4435], ["As", 0.6267, 0.8704, 0.4324], ["As", 0.863, 0.6363, 0.4396], ["In", 0.0052, 0.2484, 0.3922], ["In", 0.2486, 0.0012, 0.3927], ["In", 0.9949, 0.7447, 0.3897], ["In", 0.2548, 0.5027, 0.3898], ["In", 0.5005, 0.2469, 0.3903], ["In", 0.7527, 0.0041, 0.389], ["In", 0.4934, 0.744, 0.3893], ["In", 0.755, 0.507, 0.3886], ["As", 0.125, 0.125, 0.3407], ["As", 0.375, 0.375, 0.3407], ["As", 0.125, 0.625, 0.3407], ["As", 0.375, 0.875, 0.3407], ["As", 0.625, 0.125, 0.3407], ["As", 0.875, 0.375, 0.3407], ["As", 0.625, 0.625, 0.3407], ["As", 0.875, 0.875, 0.3407], ["In", 0.0, 0.0, 0.2921], ["In", 0.25, 0.25, 0.2921], ["In", 0.0, 0.5, 0.2921], ["In", 0.25, 0.75, 0.2921], ["In", 0.5, 0.0, 0.2921], ["In", 0.75, 0.25, 0.2921], ["In", 0.5, 0.5, 0.2921], ["In", 0.75, 0.75, 0.2921], ["As", 0.125, 0.375, 0.2434], ["As", 0.375, 0.125, 0.2434], ["As", 0.125, 0.875, 0.2434], ["As", 0.375, 0.625, 0.2434], ["As", 0.625, 0.375, 0.2434], ["As", 0.875, 0.125, 0.2434], ["As", 0.625, 0.875, 0.2434], ["As", 0.875, 0.625, 0.2434], ["In", 0.0, 0.25, 0.1947], ["In", 0.25, 0.0, 0.1947], ["In", 0.0, 0.75, 0.1947], ["In", 0.25, 0.5, 0.1947], ["In", 0.5, 0.25, 0.1947], ["In", 0.75, 0.0, 0.1947], ["In", 0.5, 0.75, 0.1947], ["In", 0.75, 0.5, 0.1947], ["As", 0.125, 0.125, 0.146], ["As", 0.375, 0.375, 0.146], ["As", 0.125, 0.625, 0.146], ["As", 0.375, 0.875, 0.146], ["As", 0.625, 0.125, 0.146], ["As", 0.875, 0.375, 0.146], ["As", 0.625, 0.625, 0.146], ["As", 0.875, 0.875, 0.146], ["In", 0.9973, 0.005, 0.0955], ["In", 0.2484, 0.2447, 0.0938], ["In", 0.0038, 0.4961, 0.0956], ["In", 0.2456, 0.7532, 0.0995], ["In", 0.4933, 0.0068, 0.0934], ["In", 0.7543, 0.2443, 0.0979], ["In", 0.4932, 0.507, 0.1003], ["In", 0.7503, 0.7539, 0.0963], ["As", 0.1267, 0.3713, 0.0432], ["As", 0.3546, 0.1164, 0.0364], ["As", 0.1183, 0.8678, 0.0477], ["As", 0.3761, 0.6386, 0.0535], ["As", 0.6157, 0.3709, 0.0581], ["As", 0.8873, 0.1434, 0.0443], ["As", 0.6386, 0.8952, 0.0473], ["As", 0.8763, 0.6238, 0.0487], ["In", 0.9817, 0.2859, 0.9864], ["In", 0.1929, 0.9929, 0.9867], ["In", 0.9955, 0.7469, 0.9969], ["In", 0.2706, 0.5002, 0.0039], ["In", 0.4894, 0.2682, 0.0045], ["In", 0.7879, 0.9969, 0.9974], ["In", 0.5155, 0.7601, 0.0053], ["In", 0.7281, 0.5025, 0.011], ["O", 0.8062, 0.3793, 0.6934], ["O", 0.1051, 0.5368, 0.5878], ["O", 0.491, 0.2444, 0.5829], ["O", 0.2227, 0.8732, 0.9345], ["O", 0.7534, 0.9644, 0.7926], ["O", 0.3294, 0.416, 0.5974], ["O", 0.3277, 0.9047, 0.7623], ["Ti", 0.5824, 0.6686, 0.7558], ["O", 0.3874, 0.1269, 0.7222], ["O", 0.889, 0.6274, 0.8238], ["O", 0.427, 0.821, 0.8819], ["Hf", 0.4894, 0.3834, 0.7657], ["O", 0.4852, 0.7759, 0.7653], ["O", 0.7202, 0.1012, 0.733], ["O", 0.9942, 0.4996, 0.686], ["O", 0.2072, 0.4887, 0.8615], ["O", 0.0374, 0.0033, 0.5537], ["O", 0.6492, 0.6576, 0.7032], ["Hf", 0.2459, 0.076, 0.849], ["O", 0.2386, 0.0044, 0.5838], ["O", 0.6016, 0.6179, 0.9912], ["Ti", 0.4414, 0.9951, 0.7305], ["O", 0.1967, 0.8373, 0.6432], ["O", 0.087, 0.6979, 0.8529], ["O", 0.9036, 0.5492, 0.5389], ["O", 0.5152, 0.0124, 0.7845], ["O", 0.6232, 0.4166, 0.7987], ["Hf", 0.4182, 0.8766, 0.8201], ["O", 0.4586, 0.5483, 0.8874], ["O", 0.1681, 0.7585, 0.7634], ["Ti", 0.8798, 0.396, 0.7496], ["O", 0.6518, 0.8082, 0.6258], ["O", 0.5891, 0.0511, 0.8935], ["O", 0.2642, 0.6722, 0.896], ["O", 0.2898, 0.1952, 0.5548], ["O", 0.1303, 0.1482, 0.5038], ["O", 0.1782, 0.331, 0.6726], ["O", 0.9731, 0.4662, 0.8923], ["O", 0.3556, 0.8655, 0.502], ["Hf", 0.5723, 0.9289, 0.5951], ["Hf", 0.9724, 0.076, 0.9116], ["Ti", 0.3246, 0.8981, 0.5576], ["Ti", 0.344, 0.5732, 0.8545], ["O", 0.5022, 0.0529, 0.6267], ["O", 0.8753, 0.1842, 0.5769], ["O", 0.7875, 0.3065, 0.8899], ["O", 0.4658, 0.8772, 0.9546], ["Ti", 0.5561, 0.9048, 0.9067], ["O", 0.8277, 0.6405, 0.6657], ["Hf", 0.5124, 0.5291, 0.9478], ["Ti", 0.9577, 0.9714, 0.6807], ["Ti", 0.1514, 0.9131, 0.7774], ["O", 0.3655, 0.7067, 0.6911], ["O", 0.7263, 0.5025, 0.6194], ["Hf", 0.7344, 0.519, 0.5549], ["Hf", 0.8164, 0.1185, 0.7929], ["O", 0.9362, 0.884, 0.6322], ["O", 0.7366, 0.9894, 0.5989], ["O", 0.8684, 0.8548, 0.9774], ["O", 0.3757, 0.4491, 0.8127], ["O", 0.4681, 0.2354, 0.7985], ["O", 0.5924, 0.3049, 0.7233], ["O", 0.8954, 0.0984, 0.6648], ["O", 0.0978, 0.6267, 0.504], ["O", 0.0777, 0.2879, 0.8221], ["O", 0.9343, 0.7354, 0.7432], ["O", 0.997, 0.2462, 0.9193], ["Hf", 0.95, 0.3125, 0.8622], ["O", 0.2433, 0.8975, 0.8375], ["O", 0.6603, 0.6553, 0.8064], ["O", 0.6806, 0.849, 0.9262], ["O", 0.8635, 0.4027, 0.8118], ["O", 0.9245, 0.4058, 0.6112], ["Ti", 0.2937, 0.2475, 0.6958], ["Hf", 0.3845, 0.5313, 0.6832], ["O", 0.7074, 0.2043, 0.6485], ["Ti", 0.3377, 0.8114, 0.6515], ["O", 0.811, 0.0815, 0.9365], ["O", 0.8045, 0.8035, 0.8547], ["O", 0.1761, 0.0728, 0.7926], ["O", 0.8387, 0.8685, 0.5265], ["O", 0.4872, 0.5504, 0.7418], ["O", 0.7124, 0.7914, 0.7536], ["O", 0.9561, 0.1059, 0.7606], ["O", 0.8077, 0.5446, 0.7507], ["O", 0.4068, 0.0347, 0.8495], ["O", 0.1742, 0.1505, 0.7122], ["O", 0.3563, 0.6913, 0.8175], ["Ti", 0.1466, 0.1397, 0.558], ["O", 0.4098, 0.6674, 0.959], ["Ti", 0.8677, 0.4803, 0.656], ["Hf", 0.8185, 0.8304, 0.5885], ["Hf", 0.1364, 0.4626, 0.7194], ["O", 0.0509, 0.069, 0.967], ["O", 0.5596, 0.4696, 0.5529], ["Hf", 0.1025, 0.5802, 0.9032], ["O", 0.6027, 0.8744, 0.5358], ["O", 0.9528, 0.3395, 0.5054], ["O", 0.66, 0.4559, 0.9468], ["O", 0.7522, 0.6828, 0.5782], ["O", 0.3899, 0.3704, 0.7048], ["O", 0.4427, 0.0146, 0.5527], ["Hf", 0.679, 0.1758, 0.9161], ["Ti", 0.7083, 0.8233, 0.8156], ["O", 0.3956, 0.3728, 0.5085], ["O", 0.0898, 0.2812, 0.5791], ["O", 0.721, 0.4911, 0.8648], ["O", 0.4181, 0.4189, 0.9773], ["Ti", 0.4045, 0.1294, 0.5956], ["O", 0.1998, 0.8065, 0.5535], ["Ti", 0.9318, 0.3173, 0.564], ["O", 0.272, 0.5569, 0.7387], ["O", 0.9834, 0.7605, 0.5757], ["Hf", 0.0853, 0.1982, 0.7635], ["O", 0.2202, 0.3271, 0.7581], ["O", 0.7736, 0.3616, 0.5441], ["Ti", 0.8123, 0.6822, 0.722], ["O", 0.8635, 0.4087, 0.9757], ["O", 0.0443, 0.8758, 0.8117], ["Ti", 0.7999, 0.1188, 0.6209], ["O", 0.0123, 0.3365, 0.7385], ["O", 0.9587, 0.9092, 0.8981], ["Ti", 0.7137, 0.2454, 0.7067], ["Hf", 0.2085, 0.0227, 0.6747], ["Hf", 0.8382, 0.7938, 0.918], ["O", 0.0983, 0.9496, 0.7183], ["O", 0.5723, 0.2875, 0.8819], ["Ti", 0.4445, 0.376, 0.5628], ["Hf", 0.8126, 0.4788, 0.9205], ["Hf", 0.1768, 0.4108, 0.6149], ["O", 0.8241, 0.6364, 0.9309], ["O", 0.0342, 0.7258, 0.9306], ["O", 0.6777, 0.1811, 0.8264], ["O", 0.1216, 0.0329, 0.8845], ["O", 0.6119, 0.1956, 0.9693], ["O", 0.8284, 0.9144, 0.7017], ["Ti", 0.706, 0.9489, 0.7316], ["O", 0.8039, 0.2678, 0.7583], ["O", 0.3036, 0.159, 0.646], ["Hf", 0.087, 0.8887, 0.5946], ["O", 0.2789, 0.2331, 0.8556], ["O", 0.0809, 0.0222, 0.6387], ["O", 0.9051, 0.1489, 0.8491], ["Hf", 0.3189, 0.7047, 0.7551], ["O", 0.5725, 0.9464, 0.7063], ["Hf", 0.6532, 0.6436, 0.6398], ["Ti", 0.5271, 0.1243, 0.8252], ["Hf", 0.0273, 0.6831, 0.7924], ["O", 0.161, 0.5339, 0.9567], ["Ti", 0.0247, 0.6246, 0.5545], ["Ti", 0.3442, 0.7767, 0.9267], ["Ti", 0.7769, 0.5463, 0.8138], ["Hf", 0.2371, 0.3591, 0.8225], ["O", 0.3559, 0.9372, 0.68], ["O", 0.0692, 0.5391, 0.7708], ["O", 0.6641, 0.6045, 0.5049], ["O", 0.2276, 0.5218, 0.6626], ["O", 0.5026, 0.5797, 0.6433], ["O", 0.416, 0.8322, 0.6008], ["Hf", 0.1073, 0.8491, 0.8807], ["O", 0.584, 0.8671, 0.8426], ["Ti", 0.6701, 0.3425, 0.8474]]}, "definitions": "The barrier for holes is the channel's valence edge less the insulator's, and that for electrons is the insulator's conduction edge less the channel's. By our own rule, the glass's valence edge passes over one filled level for every 20 anions, which in oxides usually puts it 0.2 to 0.7 eV under the highest, and with nitrogen can put it further. Its conduction edge passes over up to as many empty levels that are spread over fewer than ten atoms.", "run_times": ["r²SCAN and HSE06 on the channel's crystal in our DFT code (8 atoms): 52 s on 16 vCPUs (AMD EPYC).", "melt, quench and vibrations of the glass with PET-MAD, 6 runs (102 atoms): 2,140 to 2,190 s each on 4 vCPUs (AMD EPYC).", "r²SCAN relaxation of the glass in our DFT code, 6 runs (102 atoms): 198 to 529 s each on 16 vCPUs (AMD EPYC, Intel Xeon).", "levels of the glass in our DFT code, once with HSE06 and twice with dielectric-dependent PBE0, 6 runs (102 atoms): 435 to 1,007 s each on 16 vCPUs (AMD EPYC, Intel Xeon).", "melt and quench of the insulator on the channel with PET-MAD, 10 runs (250 atoms): 838 to 1,617 s each on 16 vCPUs (AMD EPYC, Intel Xeon).", "r²SCAN relaxation of the stack in our DFT code, 10 runs (250 atoms): 435 to 1,362 s each on 16 vCPUs (AMD EPYC, Intel Xeon)."]}